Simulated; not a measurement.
{"material": "amorphous SiO₂/largely crystalline HfO₂ with an oxide layer of 75% Pm and 25% Mg", "family": "dipole layers between amorphous silica and largely crystalline hafnia", "design": {"dopant": "Pm", "codopant": "Mg", "share": 25}, "added_cations_1e14_per_cm2": {"Mg": 1.81, "Pm": 5.44}, "method": "Learned potentials made this structure. NEP89 quenched the two films, and PET-MAD relaxed them, and then, with every mass set to 25 u, melted the middle of the stack at 5000 K, held it at 3200 K for 4.5 ps, cooled it to 1400 K in 9 ps and then to 100 K, and relaxed it. r²SCAN in our DFT code at 500 eV (PAW, Γ point, dipole correction) then relaxed it for up to 12 steps, towards 0.12 eV/Å. Atoms tagged 0 stayed where the potentials put them, and those tagged 2 moved as one body. The undoped stacks' and crystalline oxides' values were calculated beforehand in our DFT code, with the same PAW files. A threshold shift is the vacuum step of a blank, which is the same stack with a layer of HfO₂, less this stack's. The learned potential is poor for open 4f shells, so it melted La in place of Pm, and only the DFT relaxation tells the two apart. There Pm is trivalent, with its 4f electrons held in the core, so their levels are left out of the gap.", "check_against_measurements": "This method missed its check: for six elements, differences between mean shifts were 0.32 V off, where 0.25 was allowed and predicting no change gives 0.44. That supports a large change's direction, and not its size. The other quantities are unchecked. No measured shift was compared for Pm.", "limits": "There is no silicon channel, gate metal or fixed charge, and the layer was put at the interface by hand. The potentials have no explicit long-range electrostatics. PET-MAD's energies favour large dipoles more than r²SCAN's do, so it probably exaggerates differences between layers. The slab's free faces can set its gap. The melt's height is fixed by an assumed volume for each oxide, which the added thickness mostly repeats.", "note": "This is one small glass. Its step scatters from glass to glass by 0.6 to 1.2 V, depending on the layer, so only the mean of many is a prediction. A state's shares are as our DFT code divides it among the atoms, and another division would give other shares.", "caution": "Some of these results are doubtful; see the notes after them.", "zero_of_the_shifts": "The blank only adds HfO₂ to HfO₂, which should shift nothing, yet its vacuum step lies 0.26 ± 0.05 V from that of the stack with no layer, for an unknown cause. So the zero of these shifts is unsure by about that much, and those from the blank were mostly more negative than the measured ones.", "threshold_shift_of_all_cells_V": {"mean": -0.619, "standard_error": 0.078, "cells": 128, "mean_from_the_stack_with_no_layer": -0.355}, "r2SCAN": {"vacuum_step_hafnia_less_silica_eV": -0.813, "slab_gap_eV": 4.177, "highest_filled_state_shares": {"O": 0.95, "Si": 0.0, "Hf": 0.03, "Pm": 0.01, "Mg": 0.0}, "lowest_empty_state_shares": {"O": 0.58, "Si": 0.25, "Hf": 0.02, "Pm": 0.14, "Mg": 0.01}, "threshold_shift_V": -0.575, "largest_force_left_eV_per_angstrom": 0.088, "dopants": {"Mg": {"effective_coordination_number": 4.61, "oxygen_bond_angstrom": 2.023, "share_of_its_oxygens_on_Si": 0.6, "share_of_its_oxygens_on_Hf": 0.6}, "Pm": {"effective_coordination_number": 5.11, "oxygen_bond_angstrom": 2.321, "share_of_its_oxygens_on_Si": 0.46, "share_of_its_oxygens_on_Hf": 0.64}}, "Si_O_Si_bridges": 40, "oxygens_on_one_Si": 16, "O_O_bonds": 0}, "structure_from_the_learned_potentials": {"cell_angstrom": [10.5, 10.5, 29.0], "elements": "O O O Si O O Si Si O O O O O O Si O O Si Si O O O Si O O Si Si Si Si O O O Si Si O O O O O O O O O Si O Si O O O O O O Si Si Si O Si O Si O Si O O Si O Si Si O O O O O O O Hf O O O Hf O O O Hf O O O O Hf Hf Hf O Hf Hf Hf O Hf Hf O Hf O Hf Hf O O O Hf Hf O O O O O Hf O O O Hf O O O Hf Hf O Hf O Hf Hf O O O O O O O O O Hf O O O O O O O O Pm Pm O Mg Pm Pm O Pm Mg O O O O O O O O Pm", "tags": "0010101110110011100001100000111101010111100011001100110001111111000011002121222112111212221121211121112122122111121222122221211111122211222212121111111111111111111", "positions_angstrom": [[1.993, 1.491, 8.815], [4.124, 2.274, 7.418], [2.386, 9.072, 12.267], [9.264, 4.665, 5.894], [8.347, 9.06, 10.121], [5.684, 2.677, 5.387], [4.77, 10.364, 9.439], [2.848, 3.94, 11.135], [7.965, 1.22, 9.947], [8.797, 4.752, 7.449], [7.363, 8.846, 12.471], [0.478, 5.816, 9.617], [2.145, 7.383, 7.878], [10.11, 0.345, 8.571], [4.614, 6.716, 11.369], [5.54, 10.048, 13.903], [3.392, 3.581, 9.658], [0.971, 0.713, 7.808], [4.201, 2.12, 5.812], [4.209, 0.537, 5.45], [8.827, 8.846, 5.904], [10.331, 0.265, 13.742], [8.609, 10.422, 9.188], [0.707, 1.694, 6.525], [6.186, 9.282, 5.883], [2.077, 8.446, 6.646], [9.853, 7.606, 6.213], [4.667, 9.713, 6.271], [4.227, 5.87, 16.515], [5.819, 9.519, 10.328], [2.993, 2.722, 12.168], [6.708, 3.694, 9.554], [0.854, 7.152, 8.843], [8.812, 5.022, 13.366], [7.365, 2.613, 7.518], [3.864, 5.205, 11.494], [4.688, 10.034, 7.86], [3.304, 10.076, 10.062], [9.54, 8.341, 16.406], [1.146, 8.321, 9.975], [3.594, 7.529, 10.422], [10.065, 7.369, 7.84], [2.804, 2.816, 5.239], [7.881, 3.848, 8.435], [4.291, 6.662, 17.941], [6.645, 2.172, 10.27], [1.689, 9.894, 7.25], [1.978, 3.761, 7.516], [9.529, 6.233, 14.243], [6.205, 7.05, 10.83], [3.549, 8.567, 5.97], [7.71, 10.076, 7.907], [2.553, 8.765, 10.711], [10.231, 4.679, 10.492], [2.926, 2.761, 8.385], [8.186, 3.61, 5.221], [1.425, 3.113, 6.131], [5.28, 1.392, 9.74], [7.861, 0.242, 16.397], [7.958, 10.024, 14.927], [6.967, 8.551, 10.92], [9.2, 3.526, 13.874], [3.784, 6.905, 15.322], [6.905, 9.191, 13.992], [9.304, 6.249, 5.477], [7.235, 2.443, 5.895], [7.643, 9.903, 6.296], [7.726, 0.898, 5.605], [9.224, 3.778, 9.58], [1.133, 3.985, 11.12], [0.268, 4.088, 5.56], [0.856, 7.983, 5.662], [8.301, 4.792, 23.727], [1.695, 7.821, 19.189], [1.756, 3.04, 23.351], [7.134, 4.912, 20.053], [8.298, 1.293, 23.722], [0.285, 10.041, 21.965], [9.671, 8.29, 22.252], [4.183, 1.458, 20.071], [4.648, 9.982, 17.94], [0.283, 3.042, 21.964], [7.802, 6.688, 19.634], [1.416, 8.539, 15.098], [6.72, 8.377, 19.969], [3.008, 10.047, 21.767], [4.128, 8.13, 20.126], [1.757, 10.04, 23.353], [1.757, 6.539, 23.346], [7.008, 6.54, 23.354], [6.419, 3.154, 18.05], [2.9, 3.093, 19.609], [4.423, 8.292, 22.249], [0.303, 10.12, 15.468], [3.051, 8.292, 23.719], [7.857, 9.998, 19.753], [8.284, 6.879, 15.983], [9.665, 6.158, 19.093], [7.004, 3.04, 23.351], [0.6, 10.035, 17.898], [7.571, 3.059, 19.673], [0.036, 4.717, 17.907], [0.608, 1.291, 23.779], [0.707, 6.398, 17.029], [3.051, 4.79, 23.717], [9.671, 1.29, 22.252], [10.451, 1.485, 18.361], [5.86, 8.294, 23.779], [5.533, 3.039, 21.961], [1.489, 1.636, 19.608], [9.317, 1.046, 20.014], [9.308, 3.267, 18.758], [5.326, 1.358, 18.162], [3.01, 6.542, 21.763], [3.023, 4.803, 16.548], [5.536, 6.542, 21.965], [4.418, 1.29, 22.251], [0.61, 4.793, 23.777], [1.89, 0.96, 15.36], [8.259, 10.041, 21.768], [7.006, 10.041, 23.351], [9.669, 4.791, 22.252], [8.301, 8.29, 23.725], [2.688, 2.823, 15.921], [0.61, 8.288, 23.778], [3.101, 6.418, 19.629], [10.494, 7.989, 18.245], [3.611, 2.394, 17.792], [5.656, 5.329, 15.97], [0.903, 2.959, 17.248], [8.832, 5.009, 16.598], [8.258, 6.541, 21.769], [0.286, 6.54, 21.957], [5.859, 4.79, 23.776], [6.689, 1.165, 19.701], [1.672, 4.786, 19.27], [4.422, 4.79, 22.247], [5.857, 1.29, 23.778], [3.004, 3.036, 21.764], [3.05, 1.292, 23.727], [4.131, 4.708, 20.152], [8.255, 3.044, 21.767], [7.245, 7.084, 17.717], [5.537, 10.042, 21.958], [4.475, 2.682, 15.003], [4.848, 1.702, 13.058], [3.46, 8.964, 14.237], [4.642, 7.23, 12.884], [5.477, 8.236, 18.417], [1.383, 6.114, 14.901], [0.537, 2.269, 13.194], [9.395, 5.178, 11.803], [7.143, 3.528, 15.796], [5.677, 6.27, 14.201], [6.569, 1.208, 16.372], [1.599, 3.796, 14.523], [9.305, 1.022, 16.514], [9.363, 8.495, 19.927], [6.53, 2.404, 11.84], [7.232, 5.159, 13.749], [6.793, 7.784, 14.83], [7.705, 9.879, 17.751], [2.733, 10.002, 19.384]]}, "structure_after_r2SCAN": {"cell_angstrom": [10.5, 10.5, 29.0], "elements": "O O O Si O O Si Si O O O O O O Si O O Si Si O O O Si O O Si Si Si Si O O O Si Si O O O O O O O O O Si O Si O O O O O O Si Si Si O Si O Si O Si O O Si O Si Si O O O O O O O Hf O O O Hf O O O Hf O O O O Hf Hf Hf O Hf Hf Hf O Hf Hf O Hf O Hf Hf O O O Hf Hf O O O O O Hf O O O Hf O O O Hf Hf O Hf O Hf Hf O O O O O O O O O Hf O O O O O O O O Pm Pm O Mg Pm Pm O Pm Mg O O O O O O O O Pm", "tags": "0010101110110011100001100000111101010111100011001100110001111111000011002121222112111212221121211121112122122111121222122221211111122211222212121111111111111111111", "positions_angstrom": [[1.993, 1.491, 8.815], [4.124, 2.274, 7.418], [2.531, 8.967, 12.242], [9.264, 4.665, 5.894], [8.387, 9.023, 10.057], [5.684, 2.677, 5.387], [4.785, 10.345, 9.44], [2.895, 3.895, 11.124], [7.955, 1.203, 9.935], [8.797, 4.752, 7.449], [7.406, 8.761, 12.373], [0.545, 5.764, 9.556], [2.145, 7.383, 7.878], [10.11, 0.345, 8.571], [4.691, 6.657, 11.254], [5.614, 10.026, 13.805], [3.433, 3.572, 9.642], [0.971, 0.713, 7.808], [4.201, 2.12, 5.812], [4.209, 0.537, 5.45], [8.827, 8.846, 5.904], [10.542, 0.207, 13.599], [8.616, 10.416, 9.18], [0.707, 1.694, 6.525], [6.186, 9.282, 5.883], [2.077, 8.446, 6.646], [9.853, 7.606, 6.213], [4.667, 9.713, 6.271], [4.416, 5.794, 16.392], [5.841, 9.469, 10.289], [3.059, 2.641, 12.118], [6.724, 3.682, 9.568], [0.854, 7.152, 8.843], [9.068, 4.979, 13.305], [7.365, 2.613, 7.518], [3.892, 5.175, 11.476], [4.688, 10.034, 7.86], [3.313, 10.034, 10.029], [9.736, 8.24, 16.221], [1.168, 8.286, 9.996], [3.642, 7.465, 10.336], [10.065, 7.369, 7.84], [2.804, 2.816, 5.239], [7.881, 3.848, 8.435], [4.478, 6.646, 17.77], [6.65, 2.159, 10.287], [1.689, 9.894, 7.25], [1.978, 3.761, 7.516], [9.868, 6.155, 14.141], [6.262, 6.985, 10.661], [3.549, 8.567, 5.97], [7.71, 10.076, 7.907], [2.612, 8.701, 10.68], [10.286, 4.64, 10.44], [2.926, 2.761, 8.385], [8.186, 3.61, 5.221], [1.425, 3.113, 6.131], [5.283, 1.37, 9.768], [8.072, 0.196, 16.211], [8.097, 9.987, 14.736], [7.007, 8.489, 10.826], [9.424, 3.45, 13.692], [3.959, 6.751, 15.138], [6.991, 9.157, 13.888], [9.304, 6.249, 5.477], [7.235, 2.443, 5.895], [7.643, 9.903, 6.296], [7.726, 0.898, 5.605], [9.259, 3.742, 9.542], [1.178, 3.934, 11.11], [0.268, 4.088, 5.56], [0.856, 7.983, 5.662], [8.513, 4.702, 23.526], [1.898, 7.78, 19.051], [1.969, 2.949, 23.15], [7.358, 4.821, 19.869], [8.511, 1.202, 23.522], [0.497, 9.95, 21.765], [9.884, 8.199, 22.052], [4.391, 1.361, 19.87], [4.794, 9.917, 17.77], [0.495, 2.951, 21.763], [8.011, 6.599, 19.444], [1.693, 8.476, 14.991], [6.926, 8.295, 19.798], [3.22, 9.957, 21.567], [4.327, 8.062, 19.941], [1.969, 9.95, 23.152], [1.97, 6.448, 23.146], [7.22, 6.449, 23.154], [6.612, 3.081, 17.892], [3.086, 3.008, 19.422], [4.636, 8.202, 22.049], [0.576, 10.063, 15.29], [3.264, 8.202, 23.518], [8.054, 9.91, 19.56], [8.453, 6.791, 15.794], [9.88, 6.074, 18.94], [7.216, 2.949, 23.151], [0.895, 9.955, 17.711], [7.779, 2.968, 19.495], [0.214, 4.627, 17.759], [0.821, 1.2, 23.578], [0.932, 6.312, 16.916], [3.264, 4.699, 23.517], [9.883, 1.2, 22.051], [10.7, 1.38, 18.213], [6.072, 8.203, 23.579], [5.745, 2.948, 21.761], [1.722, 1.495, 19.463], [9.526, 0.946, 19.822], [9.516, 3.157, 18.581], [5.525, 1.274, 18.003], [3.222, 6.451, 21.563], [3.21, 4.744, 16.5], [5.748, 6.451, 21.764], [4.631, 1.199, 22.051], [0.822, 4.702, 23.576], [2.118, 0.987, 15.104], [8.471, 9.95, 21.568], [7.219, 9.95, 23.151], [9.881, 4.7, 22.051], [8.514, 8.2, 23.524], [2.904, 2.807, 15.782], [0.823, 8.197, 23.577], [3.278, 6.343, 19.451], [10.72, 7.925, 18.065], [3.829, 2.32, 17.616], [5.847, 5.255, 15.873], [1.145, 2.872, 17.124], [9.004, 4.92, 16.45], [8.47, 6.45, 21.568], [0.498, 6.449, 21.757], [6.071, 4.7, 23.576], [6.889, 1.077, 19.536], [1.843, 4.695, 19.147], [4.634, 4.7, 22.047], [6.07, 1.199, 23.577], [3.217, 2.945, 21.564], [3.262, 1.201, 23.527], [4.324, 4.626, 19.944], [8.467, 2.953, 21.567], [7.459, 7.004, 17.541], [5.75, 9.951, 21.758], [4.711, 2.715, 14.868], [4.889, 1.619, 13.02], [3.697, 8.757, 14.084], [4.828, 7.185, 12.756], [5.662, 8.188, 18.27], [1.595, 6.088, 14.862], [0.777, 2.239, 13.174], [9.446, 5.214, 11.705], [7.282, 3.502, 15.711], [5.845, 6.193, 14.09], [6.82, 1.217, 16.181], [1.802, 3.825, 14.427], [9.554, 0.887, 16.357], [9.561, 8.413, 19.718], [6.539, 2.388, 11.858], [7.532, 5.215, 13.83], [6.874, 7.768, 14.744], [7.85, 9.816, 17.551], [2.96, 9.908, 19.226]]}, "notes_on_the_results": {"known_limit": "Where our DFT code holds a lanthanide's 4f shell in the core, it uses pslibrary's PAW files with an added f projector. That projector was set by agreement with VASP, so a repeat in VASP isn't wholly independent. "}, "run_times": ["melt and quench of 2 cells with the learned potential PET-MAD, 64 runs (163 atoms): 2,687 to 6,973 s each on 4 vCPUs (AMD EPYC, Intel Xeon).", "r²SCAN relaxation in our DFT code, 128 runs (163 atoms): 160 to 1,145 s each on 16 vCPUs (AMD EPYC, Intel Xeon).", "HSE06 single point in our DFT code, 4 runs (163 atoms): 549 to 961 s each on 16 vCPUs (AMD EPYC, Intel Xeon)."]}